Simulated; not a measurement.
{"formula": "Rb2TeI6", "space_group": "Fm-3m", "property": "relaxed structure and ground state", "method": {"name": "LDA", "program": "dft", "in_general": "The crystal is relaxed with density functional theory in a plane-wave PAW code, using LDA, the local density approximation, with spin. DFT starts from a learned potential's guess (PET-MAD or PET-OMat) where that lies near the starting structure, and from the starting structure too where the guess goes far. A few collinear magnetic orders are tried wherever a moment survives, and the relaxation keeps the starting symmetry unless such an order lowers it. All this is at 0 K, for perfectly ordered crystals, without zero-point energy, spin–orbit coupling, a Hubbard U or long-range dispersion forces.", "caveats": ["Spin–orbit coupling, which is left out, may narrow this gap. In our tests on 207 iodides, pooled over methods from PBE and r²SCAN to hybrids and G₀W₀, it took 0.2 eV off the gap in the median, and up to 0.5.", "Its PAW files were made for PBE, and in tests two programs' LDA formation energies typically differed by 0.01 eV per atom, and by 0.02 in oxides."]}, "values": {"volume_Å3_per_atom": 39.67, "density_g_per_cm3": 4.93, "formation_energy_eV_per_atom": -0.757, "band_gap_eV": 0.87, "least_direct_gap_eV": 1.33, "magnetic_order": "none"}, "structure": {"cell": {"a": 11.261}, "sites": [["Rb", "8c", 0.25, 0.25, 0.25], ["Te", "4a", 0, 0, 0], ["I", "24e", 0.2575, 0, 0]], "relaxed_in": "LDA", "starting_structure": "a calculated one from the Materials Cloud three-dimensional crystals database, as copied in the data set Massive Atomic Diversity", "before_relaxation": {"space_group": "Fm-3m", "cell": {"a": 11.494}, "sites": [["Rb", "8c", 0.25, 0.25, 0.25], ["Te", "4a", 0, 0, 0], ["I", "24e", 0.2546, 0, 0]]}}, "notes_on_the_results": {"notes": ["Relaxed Rb₂TeI₆: space group Fm-3m, 9 atoms in the primitive cell, 39.67 Å³ per atom, 4.93 g/cm³", "Neighbours: Rb has 12 I at 3.98 Å [RbI₁₂ cuboctahedron]. Te has 6 I at 2.90 Å [TeI₆ octahedron]. I has 1 Te at 2.90 Å and 4 Rb at 3.98 Å.", "Formation energy: −0.757 eV per atom, from bcc Rb (space group Im-3m), trigonal Te (space group P3_121) and solid I₂ (space group Cmce).", "Magnetism: no moments survive from a start with parallel spins.", "Band gap (LDA): 0.87 eV, indirect, from Γ to L. The least direct gap is 1.33 eV, at L. Spin–orbit coupling, which is left out, may narrow this gap. In our tests on 207 iodides, pooled over methods from PBE and r²SCAN to hybrids and G₀W₀, it took 0.2 eV off the gap in the median, and up to 0.5."]}, "run_times": {"this_calculation": ["LDA single point (9 atoms, 3×3×3 k-mesh, spin-polarised): 6 s on 4 vCPUs (AMD EPYC).", "LDA relaxation, 2 runs (9 atoms): 6 s (3×3×3 k-mesh, 6 steps) and 14 s (5×5×5 k-mesh, 5 steps) on 4 vCPUs.", "LDA single point with band energies, 2 runs (9 atoms, 4×4×4 k-mesh): 11 s (bands at 12 k-points) and 16 s (bands at 33 k-points) on 4 vCPUs (Intel Xeon).", "Together these used 3.5 vCPU-minutes."]}}